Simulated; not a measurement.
{"property": "capture of carriers at a defect's level", "host": "diamond", "formula": "C", "space_group": "Fd-3m", "defect": "Be on a site of C next to Sn on a site of C", "symbol": "Be_C–Sn_C", "level": "(-1/-2)", "series": ["Capture at the levels of Be_C–Sn_C in diamond", "Capture at the (-1/-2) level of Be_C in diamond, alone and with a neighbouring defect", "Capture at the (-1/-2) level of Sn_C in diamond, alone and with a neighbouring defect"], "method": "Every value is calculated by DFT, and not measured, in our plane-wave PAW DFT code. Each is under its method's name: the screened hybrid HSE06; DD-r²SCAN, which is r²SCAN with a share of 1/ε∞ = 0.173 of unscreened exact exchange; the middle-range hybrid HISS; or plain r²SCAN, whose gap is too narrow. The cell has 216 sites, on r²SCAN's lattice, with a shifted 2×2×2 k-mesh and smooth cutoffs centred on 390 eV (HSE06, DD-r²SCAN, HISS and r²SCAN). Each charge's start came from a search of many sites, shapes and spins in r²SCAN and HSE06, on an earlier build. HSE06 relaxed those starts. To find two states that a downhill path joins, one charge's structure is then given the other charge and relaxed. Each method relaxed both states at those spins, and followed each along the line through the minima, with closed shells kept unpolarised. Lower electronic states were searched for at both minima's structures, and not at the other points. The points take a looser SCF tolerance than the default, which moved a test's energy by under 0.2 meV. Where the carrier leaves its orbital on the defect, the difference of the two curves is extended as a straight line. Levels have Kumagai and Oba's correction (Phys. Rev. B 89, 195205), and count from that method's own band edges. Cross-sections follow Alkauskas, Yan and Van de Walle (Phys. Rev. B 90, 075202), on each method's anharmonic curves. All take HSE06's electron–phonon coupling with the bands within 26 meV of the edge, uncorrected for the cell's charge, and a point charge's Sommerfeld factor at HSE06's harmonic mean mass. That analysis is by our own code. There is no spin–orbit coupling, dispersion term, vibrational entropy or narrowing of the gap by vibrations.", "lab_check": {"result": "This kind missed most of the marks that were set before it was compared with measurements. Only its levels passed. The figures are HSE06's, mostly for Si, Ge and GaN, and no gate oxide or silicon nitride was checked.", "levels": "Passed in HSE06 and DD-r²SCAN, and missed in the other two. 55 of 57 were found, and missed by 0.13 eV on average (10% of the gap), and by up to 0.67. DD-r²SCAN's missed by 0.13, HISS's by 0.18 and r²SCAN's by 0.28. Differences within a host missed by 0.14 eV, which is 90% of their mean size, though those over 0.2 eV had the right sign in 93% of pairs. The only three in oxides (Ga₂O₃ and ZnO) were all about 0.4 eV too shallow (34 to 71% of their depth). HSE06's gaps of GaN and AlN are 8% too narrow, and the other hybrids' 5 to 16% too wide. Oxides' gaps may be further off.", "relaxation_energies": "Missed. 20 were too large by 0.17 eV on average (53% of the measured mean), as an offset and not a factor, and the other hybrids' were larger still. In GaN about 0.07 eV of that comes from how the measured ones are defined. Changes within a host were good to 28%, and those over 0.1 eV had the right sign in 96% of pairs. Ten phonon energies were 37% too low, largely as they leave out the ions beyond the cell.", "light": "Missed. All 16 energies were too low, by 0.45 eV on average (17%; DD-r²SCAN's missed by 12% and HISS's by 11%) and by up to 1.3 in ZnO, though changes over 0.2 eV within a host all had the right sign. Ten widths in GaN were within 11% on average, but their order was unreliable.", "cross_sections": "Missed badly. 30 of 44 got a value. The 16 that release under three times their relaxation energy were off by a median factor of 10, and by up to 10⁵. The other 14 were off by a median factor of about 6,000, and by up to 10¹⁰ or more, nearly all too low, as were all 7 at attractive centres.", "barriers": "Missed. The cross-sections' own had a value for only 11, which missed by 0.02 eV on average, or as much as their size. Of the 16 classical barriers on the curves, 8 were under 0.1 eV, and the rest were 0.12 to 2.3 eV. So a high barrier or a small cross-section here doesn't show that the real capture is slow."}, "known_error": "A random sample, of 69 levels of 25 defects, was repeated in HSE06 in a cell about twice as large, at one k-point. In gaps over 2 eV the levels moved by 0.3% of the gap on average, the relaxation energies by 1.5% of their mean and the barriers by 5% of theirs. In narrower gaps those were 1.3%, 7% and 27%, the last mostly in a few cases. Cross-sections typically moved under twofold, but at worst by over 10⁵ (in Ge). By the later, fuller set of those repeats, about one in nine distances between the minima, and one in seven Huang–Rhys factors, moved by 10% or more. Searching 26 crossings in all coordinates changed their barriers by about 20% of their mean, and lowered 5 by over 0.1 eV. In a small cell, VASP's HSE06 repeated 172 sums of the two relaxation energies to 0.3% of their mean in the wider gaps, and to 0.5% in the narrower. In one more it ended in another electronic state, and was 55% higher. A barrier that rests on an extended curve is rough. Searching 61 defects again, with three times the random moves, found a lower state at 7 of their 183 stable charges (4%).", "definitions": "Q is the mass-weighted distance along the straight line from the higher charge's minimum (x = 0) to the lower's (x = 1). A charge's relaxation energy is its energy at the other's structure above its own minimum. Its phonon energy is from the cell's curvature along Q about that minimum, and its Huang–Rhys factor counts the phonons in its relaxation. A barrier on the curves is the least classical energy at which the two states meet, with the carrier at its band's edge. Tunnelling or a crossing off the line can make a real activation energy far lower, and a repulsive centre's field adds to it. Marcus's is (released − λ)²/4λ, for the mean relaxation energy λ, where the two are within twofold. A capture is inverted if it releases more than the final charge's relaxation energy. Light's energies are vertical ones, between the level and that band's edge. They're given where they lie in the gap and both charges keep the carrier on the defect, and don't show that it glows. A width is at half height, for a Gaussian. It takes one vibration along the line for all those in the cell, and so is narrower than they would give wherever soft and stiff ones both take part. A cross-section is for direct capture by many phonons alone, into one final structure, and is the coefficient over √(3kT/m), with the density-of-states mass. It leaves out capture through excited or hydrogen-like states, other vibrations, Auger capture and light, so a real one can be far larger. The carrier is taken to be in its band, though many oxides trap holes by themselves. A host's atom between the sites, with an empty site beside it, has sometimes just swung aside by about 1 Å, with its bonds whole. A small v is a vacancy.", "notes_with_values_in_HSE06_unless_they_name_another_method": ["Some of these results are doubtful; see the notes after them."], "band_gap_eV": {"HSE06": 5.29, "DD-r²SCAN": 5.59, "HISS": 6.02, "r²SCAN": 4.36}, "level_above_valence_band_eV": {"HSE06": 5.28, "DD-r²SCAN": 5.46, "HISS": 5.73, "r²SCAN": 4.78}, "distance_between_the_minima_u½Å": {"HSE06": 1.39, "DD-r²SCAN": 1.37, "HISS": 1.35, "r²SCAN": 1.4}, "longest_move_of_an_atom_Å": {"HSE06": 0.17, "DD-r²SCAN": 0.17, "HISS": 0.16, "r²SCAN": 0.17}, "states": [{"charge": -1, "net_spin_μB": 1, "structure_in_HSE06": "One Sn lies on a 4-fold site of C, with 6 C at 1.93 to 2.46 Å and 1 Be at 1.96 Å. One Be lies 0.67 Å from a 4-fold site of C, with 6 C at 1.62 to 2.06 Å and 1 Sn at 1.96 Å. Those two atoms are 1.96 Å apart.", "relaxation_energy_eV": {"HSE06": 0.43, "DD-r²SCAN": 0.43, "HISS": 0.46, "r²SCAN": 0.39}, "phonon_energy_meV": {"HSE06": 42, "DD-r²SCAN": 42, "HISS": 45, "r²SCAN": 38}, "Huang_Rhys_factor": {"HSE06": 10.0, "DD-r²SCAN": 10.0, "HISS": 10.0, "r²SCAN": 10.0}}, {"charge": -2, "net_spin_μB": 0, "structure_in_HSE06": "One Sn lies on a 4-fold site of C, with 1 Be at 1.90 Å and 6 C at 1.92 to 2.57 Å. One Be lies 0.49 Å from a 4-fold site of C, with 3 C at 1.61 Å and 1 Sn at 1.90 Å. Those two atoms are 1.90 Å apart.", "relaxation_energy_eV": {"HSE06": 0.44, "DD-r²SCAN": 0.45, "HISS": 0.49, "r²SCAN": 0.36}, "phonon_energy_meV": {"HSE06": 47, "DD-r²SCAN": 48, "HISS": 50, "r²SCAN": 44}, "Huang_Rhys_factor": {"HSE06": 9.4, "DD-r²SCAN": 9.3, "HISS": 9.8, "r²SCAN": 8.1}}], "electron_capture": {"reaction": "Be_C–Sn_C(-1) + e⁻ → Be_C–Sn_C(-2)", "centre": "repulsive", "energy_released_eV": {"HSE06": 0.01, "DD-r²SCAN": 0.13, "HISS": 0.29, "r²SCAN": -0.43}, "barrier_on_the_curves_eV": {"DD-r²SCAN": 0.06, "HISS": 0.02}, "Marcus's_barrier_eV": {"HSE06": 0.1, "DD-r²SCAN": 0.06, "HISS": 0.02, "r²SCAN": 0.43}, "absorbed_light_that_frees_the_carrier_eV": {"HSE06": 0.45, "DD-r²SCAN": 0.56, "HISS": 0.75}, "direct_multiphonon_cross_section_at_300_K_cm²": {"HSE06": 3.6e-20, "DD-r²SCAN": 3.1e-19, "HISS": 1.6e-18}, "its_range_among_the_hybrids_in_decades": 1.6, "in_HSE06": {"coupling_eV_per_u½Å": 0.049, "coupling_taken_at": "Be_C–Sn_C(-2)", "Sommerfeld_factor_at_300_K": 0.00065, "coefficient_at_300_K_cm³_per_s": 6.1e-13, "cross_section_cm²": {"150 K": 5.9e-22, "450 K": 2.4e-19}, "its_activation_energy_near_300_K_eV": 0.14}}, "hole_capture": {"reaction": "Be_C–Sn_C(-2) + h⁺ → Be_C–Sn_C(-1)", "centre": "attractive", "energy_released_eV": {"HSE06": 5.28, "DD-r²SCAN": 5.46, "HISS": 5.73, "r²SCAN": 4.78}, "barrier_on_the_curves_eV": {"HSE06": "over 2.5", "DD-r²SCAN": "over 2.5", "HISS": "over 2.5", "r²SCAN": "over 2.5"}, "Marcus's_barrier_eV": {"HSE06": "over 2.5", "DD-r²SCAN": "over 2.5", "HISS": "over 2.5", "r²SCAN": "over 2.5"}, "emitted_light_eV": {"HSE06": 4.85, "DD-r²SCAN": 5.02, "HISS": 5.27}, "its_width_at_0_K_eV": {"HSE06": 0.32, "DD-r²SCAN": 0.32, "HISS": 0.33}, "doubts_on_the_cross_section": "In HSE06 the capture releases over three times its relaxation energy, where one vibration gives far too little, and other routes usually take over. An attractive centre often captures much faster through its hydrogen-like states.", "direct_multiphonon_cross_section_at_300_K_cm²": {"HSE06": "under 1e-24", "DD-r²SCAN": "under 1e-24", "HISS": "under 1e-24", "r²SCAN": "under 1e-24"}, "in_HSE06": {"coupling_eV_per_u½Å": 0.0083, "coupling_taken_at": "Be_C–Sn_C(-1)", "Sommerfeld_factor_at_300_K": 32.0}}, "agreement_between_methods": {"the_level_lies": {"in the gap's upper half": "HSE06, DD-r²SCAN and HISS", "outside the gap": "r²SCAN"}, "the_lower_barrier_on_the_curves_is": {"the electron's": "HSE06, DD-r²SCAN, HISS and r²SCAN"}, "the_electron's_capture_is": {"not inverted": "HSE06, DD-r²SCAN, HISS and r²SCAN"}, "the_hole's_capture_is": {"inverted": "HSE06, DD-r²SCAN, HISS and r²SCAN"}, "range_of_λ_among_the_hybrids_as_percent_of_its_mean": 8}, "atoms_in_HSE06": {"orbital_that_takes_the_carrier": "By Löwdin's projections at x = 0.5 and one k-point, which can make like atoms differ, it has 46% on Sn1 (mostly p) and 8% on Be1 (mostly p), and 3% on the half of the atoms that is furthest from the defect.", "bonds_and_near_distances_that_change_most_Å_from_-1_to_-2": ["C8–Be1 2.060 → 2.196", "C9–Be1 2.060 → 2.196", "C7–Be1 2.060 → 2.196", "C1–Sn1 2.460 → 2.574", "C2–Sn1 2.460 → 2.574", "C3–Sn1 2.460 → 2.574"], "columns": "atom | place at x = 0, in Å from the defect's middle | move to x = 1, in Å | moments at x = 0 and 1, in μB", "nearest_atoms": ["Sn1 | 0.57 0.57 0.57 | 0.06 0.06 0.06 | 0.24 0.00", "Be1 | -0.57 -0.57 -0.57 | 0.10 0.10 0.10 | 0.09 0.00", "C1 | 0.82 -1.16 -1.16 | -0.03 -0.03 -0.03 | 0.07 0.00", "C2 | -1.16 -1.16 0.82 | -0.03 -0.03 -0.03 | 0.07 0.00", "C3 | -1.16 0.82 -1.16 | -0.03 -0.03 -0.03 | 0.07 0.00", "C4 | 1.76 1.76 -0.36 | 0.03 0.03 0.00 | 0.02 0.00", "C5 | 1.76 -0.36 1.76 | 0.03 0.00 0.03 | 0.02 0.00", "C6 | -0.36 1.76 1.76 | 0.00 0.03 0.03 | 0.02 0.00", "C7 | -1.99 -0.15 -1.99 | -0.01 -0.01 -0.01 | 0.03 0.00", "C8 | -0.15 -1.99 -1.99 | -0.01 -0.01 -0.01 | 0.03 0.00", "C9 | -1.99 -1.99 -0.15 | -0.01 -0.01 -0.01 | 0.03 0.00"]}, "curves_in_HSE06": {"columns": "x | Q in u½Å | the cell's energy in eV above its own minimum, of Be_C–Sn_C(-1) | of Be_C–Sn_C(-2). Brackets mark a point that the curve leaves out, as one charge's electrons are changing their state there or before it, and a dash one that wasn't obtained.", "points": ["-3.26 | -4.52 | 2.853 | –", "-2.26 | -3.13 | 1.335 | (2.538)", "-1.28 | -1.78 | 0.538 | (1.655)", "-0.58 | -0.80 | 0.127 | 0.978", "0.00 | 0.00 | 0.000 | 0.443", "0.25 | 0.35 | 0.026 | 0.260", "0.50 | 0.69 | 0.105 | 0.120", "0.75 | 1.04 | 0.240 | 0.031", "1.00 | 1.39 | 0.434 | 0.000", "1.54 | 2.13 | 1.056 | 0.156", "2.04 | 2.83 | 1.916 | 0.617", "2.55 | 3.53 | 3.052 | 1.412", "3.06 | 4.24 | 4.529 | 2.609"]}, "host_crystal": {"primitive_cell_Å": ["0.0000 1.7799 -1.7799", "-1.7799 -1.7799 0.0000", "0.0000 1.7799 1.7799"], "supercell_matrix": [[-3, 0, 3], [-3, 0, -3], [-3, -6, -3]], "nearest_image_Å": 10.7, "means_over_directions_in_r²SCAN": {"optical_permittivity": 5.78, "static_permittivity": 5.78}, "masses_of_one_band_and_valley_in_HSE06": {"electron": {"density_of_states": 0.48, "harmonic_mean": 0.37}, "hole": {"density_of_states": 0.61, "harmonic_mean": 0.33}}}, "notes_on_the_results": {"notes_with_values_in_HSE06_unless_they_name_another_method": ["In the search for starts this pair at -2 lay above its separated parts at every Fermi level, so there it isn't bound, and would last only while they can't move.", "In r²SCAN the level lies outside the gap, so one of the two charges would give up its carrier to a band."]}, "run_times": ["HSE06 relaxation and search for lower electronic states in our DFT code, 3 runs (216 atoms): 22 to 26 s each on one H100.", "HSE06 in our DFT code: both charges' relaxations, the points of both curves, and the searches for lower electronic states (216 atoms): 173 s on one H100.", "HSE06 relaxation of the perfect supercell, and band edges in the primitive cell, in our DFT code (216 atoms): 9 s on one H200.", "HSE06 electron–phonon couplings with the band edges in our DFT code (216 atoms): 115 s on one H100.", "DD-r²SCAN in our DFT code: both charges' relaxations, the points of both curves, and the searches for lower electronic states (216 atoms): 181 s on one H100.", "DD-r²SCAN relaxation of the perfect supercell, and band edges in the primitive cell, in our DFT code (216 atoms): 15 s on one H200.", "HISS in our DFT code: both charges' relaxations, the points of both curves, and the searches for lower electronic states (216 atoms): 217 s on one H100.", "HISS relaxation of the perfect supercell, and band edges in the primitive cell, in our DFT code (216 atoms): 27 s on one H200.", "r²SCAN in our DFT code: both charges' relaxations, the points of both curves, and the searches for lower electronic states (216 atoms): 804 s on 32 vCPUs (Intel Xeon 6975P-C).", "r²SCAN relaxation of the perfect supercell, and band edges in the primitive cell, in our DFT code (216 atoms): 27 s on 32 vCPUs (Intel Xeon)."]}